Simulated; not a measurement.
{"formula": "YCoSn", "space_group": "P-62m", "property": "Mössbauer parameters", "of": {"nucleus": "119Sn"}, "method": {"name": "r²SCAN", "program": "dft", "known_error": "In our tests its isomer shifts missed 27 measured ones by 0.12 mm/s on average, and its splittings were typically a quarter off, and too large for tin(II)."}, "notes": ["The parameters are for atoms at rest. Velocities are for the γ ray of 23.87 keV. The splitting has the sign of eQVzz, for the excited level's tabulated quadrupole moment Q of −132 mb (Stone, IAEA, INDC(NDS)-0833, 2021).", "The hyperfine field rests on the calculated magnetic order, leaves out its orbital and dipolar parts, and isn't given as a value. At Sb in Pd₂MnSb it was 15% too large (Phys. Rev. C 13, OSTI 7362589).", "The isomer shift is against CaSnO₃ or SnO₂, from the density at the nucleus by a straight line that is fitted to the measured shifts of 27 sites. How well it ranks similar crystals hasn't been tested.", "Spin–orbit coupling is left out, which can move the gradients at and beside Sn. In our tests it moved some heavy elements' by next to nothing, and Bi's in Bi₂Se₃ by over half.", "The gradients are those of the magnetic state, whose order, uneven filling of the orbitals or slight distortion can give a site a gradient or an asymmetry that the structure's symmetry forbids.", "A range runs over a site's atoms, which the magnetic state makes differ.", "The remaining notes are on the crystal's structure and ground state.", "r²SCAN puts the magnetic metals Cr, Fe and Co too low in energy beside many of their compounds, so one that has been made can seem unstable, most of all where that element is among its competing phases.", "r²SCAN can give a metal moments that are too large, or that the real one lacks, and can choose the wrong order."], "caution": "The crystal's structure or ground state is in some doubt; see the notes after the results.", "structure": {"cell": {"a": 7.308, "c": 3.929}, "sites": [["Y", "3f", 0.4006, 0, 0], ["Co", "1a", 0, 0, 0], ["Co", "2d", "1/3", "2/3", 0.5], ["Sn", "3g", 0.7468, 0, 0.5]], "relaxed_in": "r²SCAN", "starting_structure": "a calculated one from the Open Quantum Materials Database"}, "values": {"sites": {"Sn": {"isomer_shift_mm_per_s": 1.64, "quadrupole_splitting_mm_per_s": {"from": -0.68, "to": -0.56}, "Vzz_1e21_V_per_m2": {"from": 6.74, "to": 8.04}, "asymmetry": {"from": 0.1, "to": 0.36}, "Vzz_axis": "at right angles to c", "contact_hyperfine_field_T": null}}}, "ground_state": {"method": "r²SCAN", "program": "dft", "energy_above_hull_meV_per_atom": 133, "magnetic_order": "antiferromagnetic"}, "notes_on_the_results": {"notes": ["At Sn the calculation gives a contact hyperfine field of size 0.0 to 5.2 T.", "By Löwdin's projections, Sn's valence shell holds 1.34 s and 3.11 p electrons, of which the p orbital along the axis of Vzz holds 0.96 electrons, and the two across it 1.07 each on average. These counts move charge from anions to cations, so they compare only between sites with like neighbours, and to about 0.03 electron. In our tests an imbalance of under 0.2 electron followed the gradient poorly. In a few test crystals an s electron was worth about +3.6 mm/s of shift, and a p electron −0.4.", "The remaining notes are on the crystal's structure and ground state.", "Another structure of this formula, one from the Materials Project in space group Pnma, lies 67 meV per atom below the crystal.", "In its magnetic order, a distortion strains the crystal by up to 0.7% and shifts atoms by up to 0.04 Å, which is averaged out in the structure that is given."]}, "run_times": {"this_property": ["r²SCAN single point with electric field gradients, 2 runs (18 atoms, spin-polarised): 2.5 min (240 k-points) and 4.7 min (520 k-points) on 16 vCPUs (AMD EPYC).", "r²SCAN single point (18 atoms, 240 k-points, spin-polarised): 2.5 min on 16 vCPUs (AMD EPYC).", "Together these used 2.6 vCPU-hours."]}}